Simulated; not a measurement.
{"title": "Electromigration: the electrons' wind on Ta as it jumps into a vacancy of Ta2Si", "method": "Plane-wave PAW DFT, at 570 eV with a Fermi–Dirac smearing of 0.1 eV and no spin–orbit coupling, in a cell of 96 sites at the cold lattice. r²SCAN relaxed this named jump's ends, from shaken starts, and its path, by a nudged elastic band of five images that also tried three routes to the side, and searched its start and top for lower electronic states. Other routes through the crystal weren't searched here. On a spline through that band, and with no further relaxation, 11 images (half of them by symmetry) gave self-consistent Hamiltonians on 4×4×4 k-points, which the program projected on s, p and d orbitals on 2×2×2. The highest energy is that of a parabola through the top three. The wind is from our own script, and not from that program. It sets each Hamiltonian into the infinite crystal, solves for the scattered waves at the Fermi level (broadened by 0.06 eV) to all orders, fills them as a current would with one relaxation time for all, and sums their work on the atom and its yielding neighbours. Between images it interpolates the Hamiltonians by a cubic, and takes more points of that wherever the force peaks. PBEsol, RPBE and LAK take the same path, scaled to each one's own volume of the crystal, and start from the same spin state. This is a jump in the bulk, whereas atoms in a thin line mostly move along its boundaries and faces. LAK's energies aren't given.", "our tests": "From cells of 64 sites to ones of 108 or 125, r²SCAN's K changed by 1 to 11% for the own atoms of Al, Cu and Mo, by 9 µΩ·cm (over half of a value near zero) for Rh's, and by 40% for Ni in NiAl. From about 100 sites to twice as many, it changed by 7% for that jump and by 4% for one of Al in CuAl2. Twice as many images changed it by 2% or less for Mn in Cu and Nb in Al3Nb, by 3 and 12 µΩ·cm (17% and nearly all, of values near zero) for Ir in IrAl and Rh in RhSi, and by 6 to 48% for Co in Cu, Rh, Ir, W and Co2Si, whose electronic state seems to switch on the way. A band of 11 images changed it by at most 5% in five crooked jumps, and twice the broadening raised Mo's by 11%. On unrelaxed jumps in PBEsol, a rough second route through the program's own linear response gave the force at the top within about 15% in Cu and Al and 35% in Mo. The single relaxation time is untested, and matters most where electrons and holes nearly cancel.", "lab check": "This method missed its lab check. Against 14 firmly measured effective charges times resistivities, nearly all in noble or simple metals, the main method had the wrong sign in 1 (sodium, whose cold cell distorted), and erred by a factor of 1.7 on average, with a wrong sign counted as tenfold. Against 14 less certain ones it had the wrong sign in 4, and the factor was 3.3. In transition metals its sign was wrong in 3 of 4. Most measurements include the direct force, and laboratories differ severalfold. We found none for Ru, Mo, Rh, Ir, W or a compound.", "host": {"formula": "Ta2Si", "structure": "CuAl2 type", "space group": "I4/mcm (140)", "a, b and c in r²SCAN, Å": [6.166, 6.166, 5.052]}, "jump": {"sites": "from the Ta site to another", "length, Å": 3.23, "in units of a, b and c": [0.0, -0.33, 0.5], "its path, in r²SCAN": "With its copies this jump leads only along chains. By itself it then carries matter only that way, so K along the jump needn't be that of the drift."}, "result": {"about": "K is the current's work over the whole jump, divided by the jump's length, the charge e and the current density. It's negative where the atom is pushed along the electrons' flow, towards the anode, and K over the metal's resistivity is the wind's part of this jump's effective charge Z*. The field's direct force isn't in it. An element's measured Z* combines all the jumps that carry it through the crystal, and a solute's also has the flow of vacancies around it.", "the wind's coefficient K, in µΩ·cm, for a current along the jump": {"r²SCAN": -97, "PBEsol": -120, "RPBE": -102, "LAK": -73}, "K with the Fermi level 0.05 eV lower and higher, in r²SCAN": [-107, -84], "direction": "As calculated, with the current along the jump, the wind pushes it along the electrons' flow in each method, and their range is 48% of their mean. K's real sign may be the opposite, since this method often had the wrong sign against the few, uncertain measurements in transition metals.", "K for other currents, over the jump's length in their direction, in r²SCAN": {"along c": -218, "across c": 92}, "the size of its mean force at 10 MA/cm², in r²SCAN, eV/µm": 0.097, "the highest energy over the start, with no current, eV": {"r²SCAN": 4.7, "PBEsol": 4.48, "RPBE": 4.34}, "rates": {"about": "The common logarithm of (kT/h) exp(−E/kT), per second, for this jump once the vacancy is there, with the highest energy as E. The prefactor is assumed, so it may be a power of ten or two off. In our tests, larger cells changed such barriers by up to 7%, or by up to about 2.5 powers of ten at 105 °C.", "105 °C": {"r²SCAN": -49.7, "PBEsol": -46.8, "RPBE": -44.9}, "400 °C": {"r²SCAN": -22.0, "PBEsol": -20.4, "RPBE": -19.3}}}, "along the path, in r²SCAN": {"the atom's progress along the jump at each image, Å": [-0.01, 0.24, 0.54, 0.89, 1.25, 1.62, 1.98, 2.34, 2.69, 2.99, 3.24], "energy at each image, eV": [0.0, 0.34, 1.35, 2.86, 4.19, 4.7, 4.19, 2.86, 1.35, 0.34, 0.0], "K in each stretch between images, µΩ·cm": [-172, -217, -256, -162, 274, 274, -162, -256, -217, -172], "its nearest atoms in r²SCAN, Å": {"at the start": ["1 Si at 2.59", "1 Si at 2.62", "2 Si at 2.63", "1 Ta at 2.83", "1 Ta at 2.94", "1 Ta at 2.99"], "at the top": ["1 Si at 2.48", "2 Ta at 2.60", "2 Ta at 2.82"]}, "the whole defect's resistivity, µΩ·cm per at.%": {"by our script, with Ziman's formula, along the jump": {"at the start": 52.8, "at the middle image": 80.0}}}, "series": ["The electrons' wind on the host atoms in conductors for wiring"], "structures, in r²SCAN": {"crystal": {"primitive vectors, Å": [[-3.0832, 3.0832, 2.5259], [3.0832, -3.0832, 2.5259], [3.0832, 3.0832, -2.5259]], "atoms, Å": ["Ta 2.0756 1.0075 0", "Ta 2.0756 -1.0075 2.5259", "Ta 1.0075 2.0756 2.5259", "Ta 1.0075 4.0907 0", "Si 0 0 3.7888", "Si 0 0 1.2629"], "supercell, in primitive vectors": [[0, 2, 2], [-2, 0, -2], [-1, -1, 2]]}, "the jump's two sites, Å": [[2.0756, 1.0075, 0.0], [2.0756, -1.0075, 2.5259]], "the atom and its nearest at the start, from its first site": ["Ta 0.009 -0.004 -0.01", "Si -1.988 -1.019 1.297", "Si 1.003 2.051 1.268", "Si 1.013 2.073 -1.264", "Si -2.076 -1.008 -1.253", "Ta 2.013 -2.006 -0.01", "Ta -1.068 1.069 -2.521", "Ta -1.1 1.13 2.527", "Ta 1.896 -0.121 2.529", "Ta -0.008 -2.024 -2.521", "Ta 2.015 -0.002 -2.537", "Ta -1.05 -3.066 0.031", "Ta 3.075 1.059 0.022", "Ta -1.071 3.077 0.005", "Ta -3.096 1.057 0.001", "Si 0.997 -4.003 1.297", "Si 4.067 -1.013 1.268", "Si -1.987 -1.019 3.756", "Si 4.09 -1.003 -1.264", "Si 1.008 -4.092 -1.253"], "the atom and its nearest at the top, from its first site": ["Ta 0.234 -1.007 1.263", "Si -2.248 -1.006 1.262", "Ta 2.176 -2.061 -0.114", "Ta 2.176 0.046 2.64", "Ta -1.166 -3.128 0.036", "Ta -1.165 1.114 2.491", "Si 0.977 1.929 1.244", "Si 0.976 -3.945 1.282", "Si -2.043 -1.023 3.746", "Si -2.044 -0.993 -1.221", "Ta 3.138 -3.074 2.532", "Ta 3.137 1.06 -0.008", "Ta -0.002 -0.021 5.004", "Ta -0.003 -1.992 -2.48", "Si 4.153 -1.007 1.262", "Si 1.007 -4 3.762", "Si 1.006 1.986 -1.237", "Si 0.993 2.072 3.79", "Si 0.992 -4.085 -1.265", "Ta -3.108 -3.103 2.54", "Ta -3.109 1.089 -0.017"]}, "run_times": ["r²SCAN relaxation of the perfect crystal (6 atoms): 27 s on 8 vCPUs (AMD EPYC).", "r²SCAN relaxations and nudged elastic band in the DFT code (95 atoms): 8,343 s on 16 vCPUs (AMD EPYC).", "r²SCAN single points along a jump, with their models in local orbitals, in the DFT code (95 atoms): 13,463 s on 16 vCPUs (Intel Xeon).", "PBEsol stresses of the perfect crystal, for its volume, in the DFT code (6 atoms): 37 s on 8 vCPUs (AMD EPYC).", "PBEsol single points along a jump, with their models in local orbitals, in the DFT code (95 atoms): 4,308 s on 16 vCPUs (Intel Xeon 6975P-C).", "RPBE stresses of the perfect crystal, for its volume, in the DFT code (6 atoms): 36 s on 8 vCPUs (AMD EPYC).", "RPBE single points along a jump, with their models in local orbitals, in the DFT code (95 atoms): 8,640 s on 16 vCPUs (Intel Xeon Platinum 8259CL).", "LAK stresses of the perfect crystal, for its volume, in the DFT code (6 atoms): 70 s on 8 vCPUs (AMD EPYC).", "LAK single points along a jump, with their models in local orbitals, in the DFT code (95 atoms): 6,674 s on 16 vCPUs (Intel Xeon Platinum 8488C).", "r²SCAN residual resistivity in the DFT code (95 atoms): 841 s on 16 vCPUs (AMD EPYC 9755)."]}